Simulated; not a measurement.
{"material": "amorphous In₅₆Ga₂₄Zn₂₀ oxide", "nominal_atomic_percent": {"Ga": 10.0, "In": 23.33, "O": 58.33, "Zn": 8.33}, "how_its_cells_were_made": "The learned potential PET-MAD-S 1.6 cooled 6 melts of about 100 atoms (starting temperature 3100 to 3700 K) at 73 to 240 K/ps, with its pressure corrected to DFT's, to 45% of their starting temperature, and then to 300 K in a few ps. VASP, in r²SCAN+rVV10 without spin, then relaxed each glass's atoms and volume at 0 K. Springs kept the hot anions from pairing. So fast a quench leaves more disorder than a real glass has, and the composition may really crystallise or unmix.", "cell": "Number 6 of 6. One cell's values scatter about the glass's.", "atoms_in_the_cell": {"Ga": 10, "In": 22, "O": 56, "Zn": 8}, "structure": {"method": "A learned potential's quench, last relaxed in r²SCAN+rVV10 by our DFT code.", "cubic_cell_side_angstrom": 10.842, "positions_angstrom": {"Ga": [[0.19, 10.24, 1.81], [3.47, 10.73, 1.84], [3.91, 8.44, 7.9], [5.59, 7.3, 10.41], [3.48, 0.42, 9.42], [6.23, 0.02, 7.48], [9.83, 7.81, 0.53], [9.34, 9.64, 4.81], [1.58, 1.56, 3.77], [9.12, 1.66, 4.38]], "In": [[7.21, 8.04, 2.54], [0.21, 7.22, 4.01], [0.58, 8.34, 7.45], [0.57, 0.91, 6.95], [0.02, 5.68, 9.03], [6.22, 2.91, 5.95], [1.95, 4.56, 1.9], [7.85, 8.31, 8.85], [6.96, 2.59, 1.92], [6.17, 10.76, 3.89], [6.02, 7.87, 5.51], [2.79, 3.28, 7.38], [8.89, 2.97, 7.53], [5.8, 5.63, 7.79], [9.51, 0.07, 9.63], [2.34, 8.07, 10.63], [8.91, 6.43, 6.5], [3.87, 7.47, 2.73], [3.09, 9.76, 4.88], [6.23, 10.61, 0.08], [7.71, 4.79, 4.12], [5.78, 2.76, 9.7]], "O": [[10.0, 6.08, 10.8], [10.1, 8.22, 5.7], [4.19, 3.4, 5.92], [10.18, 0.64, 0.71], [8.77, 9.09, 10.57], [9.7, 7.38, 8.26], [6.96, 4.94, 6.22], [4.17, 0.66, 0.32], [2.25, 1.58, 8.64], [6.0, 8.96, 9.79], [6.08, 3.41, 3.75], [4.46, 4.17, 8.69], [4.16, 7.09, 9.25], [0.5, 5.77, 2.61], [2.95, 5.92, 0.55], [4.46, 6.8, 6.59], [3.43, 8.93, 1.34], [0.56, 8.76, 0.71], [4.82, 8.78, 4.12], [10.38, 9.38, 3.3], [10.2, 1.91, 8.71], [5.17, 9.43, 6.95], [9.65, 0.41, 5.65], [8.64, 3.81, 2.27], [1.63, 4.3, 8.83], [6.66, 6.59, 3.92], [1.05, 6.17, 5.91], [0.67, 3.42, 0.64], [2.52, 3.0, 3.2], [5.14, 0.92, 8.74], [0.12, 10.2, 8.23], [5.59, 6.97, 1.36], [2.25, 7.93, 4.02], [6.94, 2.86, 8.0], [7.57, 9.22, 4.48], [6.27, 0.84, 5.83], [5.54, 3.6, 0.73], [8.48, 2.98, 5.46], [1.73, 0.29, 2.33], [1.0, 2.87, 6.25], [9.82, 4.77, 7.48], [6.36, 9.82, 1.96], [7.79, 1.13, 3.21], [3.05, 9.53, 9.22], [1.51, 7.14, 8.96], [2.5, 8.7, 6.65], [10.65, 2.02, 3.45], [4.15, 0.39, 3.48], [7.23, 7.46, 7.07], [6.85, 6.31, 9.5], [9.56, 5.57, 4.72], [3.76, 5.4, 3.03], [7.2, 1.56, 0.04], [1.83, 0.49, 5.27], [7.82, 10.46, 8.34], [9.02, 7.23, 2.1]], "Zn": [[4.82, 5.15, 1.39], [3.09, 5.41, 9.52], [0.15, 4.48, 5.71], [9.68, 5.31, 1.71], [10.21, 2.4, 1.6], [0.93, 2.66, 9.76], [2.78, 6.79, 5.71], [4.1, 3.74, 4.02]]}}, "density": {"method": "The volume that VASP's r²SCAN+rVV10 gave after the learned potential's quench.", "known_error": "It was 4% from the measured density (root mean square) in 45 oxide glasses and dense films.", "g_per_cm3": 6.05}, "thermal_conductivity": {"method": "Calculated by the harmonic theory of Allen and Feldman, in r²SCAN+rVV10 without spin, by our plane-wave PAW DFT code. That relaxed the cell's atoms again at its volume, to 0.003 eV/Å, and found its force constants by perturbation theory, at 500 eV and Γ. They were interpolated to 4×4×4 wavevectors, with the long-ranged forces of the Born charges. A mode's diffusivity sums its couplings to the others by the heat flux, and we gave that sum's delta function a Gaussian's standard deviation of 0.97 meV, which is four spacings of the lower half of the modes. The modes have Bose–Einstein statistics, and the structure is frozen at every temperature. Anharmonicity, the long free paths of sound waves, any electrons' heat and a film's interfaces are left out.", "known_error": "It usually reads low, and it failed its check on films. For about 55 bulk oxide glasses at room temperature, it gave a median 0.8 of the measured value, and 0.65 to 1.1 for eight in ten. About a quarter of those were measured as diffusivities, which we multiplied by our own heat capacities. For 19 oxide and nitride films the median was 0.8 too, but that range was 0.5 to 1.6, and it predicted the changes between one laboratory's films no better than assuming none. In–Zn and In–Ga–Zn oxides read 0.45 to 0.75, and no oxide of Hf or Zr could be checked. Other temperatures are nearly unchecked, and the cold values can be much lower still, as Si₃N₄'s was at 100 K.", "at_300_k_w_per_m_k": 0.743, "along_x_y_and_z_at_300_k_w_per_m_k": [0.737, 0.744, 0.747], "by_temperature_w_per_m_k": {"100 K": 0.452, "150 K": 0.575, "200 K": 0.653, "250 K": 0.706, "300 K": 0.743, "400 K": 0.787, "500 K": 0.811, "600 K": 0.825}}, "dielectric_response": {"method": "Perturbation theory in r²SCAN+rVV10 by our DFT code, on a shifted 2×2×2 mesh, with the ions' part from the harmonic modes at Γ. One soft mode can dominate that part in a cell.", "known_error": "These weren't themselves checked against measurements. In 356 oxide cells both constants were a median 2% above those of a method in VASP, whose static constant erred by about 25% against measured oxides. That one was 1.6 to 1.8 times too high for five of nine films with much La or Zr, and only 0.4 to 0.6 of the four highest measured constants, those of Nb₂O₅, SrTa₂O₆, LaLuO₃ and a bismuth borate.", "electronic_dielectric_constant": 4.12, "static_dielectric_constant": 18.3, "mean_born_charges_e": {"Ga": 2.86, "In": 3.21, "O": -2.07, "Zn": 2.09}}, "notes_on_the_results": {"remarks": ["2 of the 6 melts showed Bragg peaks at first, and ended amorphous only when cooled again, faster."]}, "run_times": ["r²SCAN+rVV10 relaxation, perturbation theory with a field and Allen–Feldman sums in our DFT code (96 atoms): 674 s on 16 vCPUs (AMD EPYC)."]}